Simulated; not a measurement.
{"formula": "In2Se3", "space_group": "Imm2", "property": "point defect", "of": {"defect": "interstitial H"}, "method": {"name": "HSE06 supercell at one k-point, with the atoms held where r²SCAN+rVV10 left them after a search in PBEsol, and corrected for its size", "program": "VASP 6.6.1, with our DFT code for the band gap and the permittivities, and pydefect 0.10.1 for the correction", "known_error": "Hydrogen's levels were 0.09 eV from measured ones on average in eight semiconductors."}, "notes": ["Charges from +1 to −1 were calculated, in a supercell of 50 atoms whose images lie 12.3 Å apart. There, at one mean-value k-point, away from Γ, VASP relaxed 13 defect structures with PBEsol, and then, with r²SCAN+rVV10, the best at each charge that the defect held. A relaxation stops, often at its first step in the second functional, once it is predicted to gain under 4 meV more in the first or 8 meV in the second, and that gain is counted. One that runs out of steps may have up to 50 meV left. The size correction (after Kumagai and Oba) uses a static permittivity of 9.5 to 16.2 by axis.", "Only its likeliest places were calculated, so a lower one may have been missed. Only the nearest neighbours are listed, so longer bonds may be left out.", "A shallow level's depth isn't the hybrid's own, since the model takes its mass and permittivity from the study in r²SCAN."], "caution": "Some of these results are doubtful; see the notes after them.", "values": {"host_band_gap_eV": 1.13, "stable_charges": [1, 0], "transition_levels": [{"charges": "+1/0", "above_valence_band_eV": 1.12, "below_conduction_band_eV": 0.01, "kind": "shallow donor"}]}, "structure": {"cell": {"a": 4.084, "b": 12.31, "c": 5.777}, "sites": [["In", "4d", 0, 0.1584, 0], ["Se", "2a", 0, 0, 0.2767], ["Se", "4d", 0, 0.3473, 0.2102]], "relaxed_in": "r²SCAN+rVV10", "starting_structure": "a guess, made by putting other elements into another crystal's structure, and relaxing or resizing it with learned potentials"}, "ground_state": {"method": "r²SCAN+rVV10", "program": "our DFT code", "energy_above_hull_meV_per_atom": 14, "magnetic_order": "none"}, "notes_on_the_results": {"notes": ["VASP then ran HSE06 on three of the defect's structures and on the perfect cell, with the atoms held. Those are the states that were stable in r²SCAN or might become so, and the hybrid hasn't tested any other charge. The valence-band top is the perfect cell's highest level, moved by r²SCAN's step from its k-point to the true top, and the gap of 1.1 eV is HSE06's by our DFT code.", "As the Fermi level rises through the gap, the defect's charge goes from +1 to 0. (+1/0) is shallow: no deeper state of its electron was found, and a hydrogen-like model with a calculated band mass of 0.15 free-electron masses binds it by roughly 0.015 eV. No negative state was found to be stable in the gap (though the crossing (+1/−1) lies only 0.32 eV inside the conduction band).", "Counting from the valence-band top, the study from r²SCAN+rVV10's energies, in the same gap, has (+1/0) shallow, about 0.015 eV from the conduction-band bottom by a hydrogen-like model.", "At a charge of +1, it has 1 Se at 1.58 Å.", "In HSE06 some of the charge is in a band at a charge of 0, so that state is left out.", "These further numbers aren't settled. A state at a charge of 0 isn't counted, since some of the charge is in a band. If it is counted, then by HSE06's own states, at +1, 0 and −1, (+1/0) lies 0.57 eV inside the conduction band. The energy of so spread an electron depends on the cell. At its one k-point, the perfect crystal's lowest empty level lies 0.83 eV above the conduction-band bottom, and the electron gains up to 0.09 eV by exchange with itself.", "The remaining notes are on the crystal's structure and ground state.", "The crystal lies 14 meV per atom above another structure of this formula, one built by analogy with a form of In₂S₃, in space group I4_1/amd.", "Another structure of this formula, a measured one (COD 2106380) in space group P6_1, lies 10 meV per atom below the crystal.", "At its size, the gap in r²SCAN+rVV10 is typically 20 to 40% too narrow, by our tests, and can be under half the real one."]}, "run_times": {"this_property": ["Our DFT code, r²SCAN single point, 2 runs (5 atoms): 4 s (64 k-points) and 12 s (243 k-points) on 4 vCPUs.", "Our DFT code, r²SCAN single point with band energies, 2 runs (5 atoms, 144 k-points): 8 s (bands at 8 k-points) and 21 s (bands at 163 k-points) on 4 vCPUs.", "Our DFT code, HSE06 single point with band energies (5 atoms, 135 k-points, bands at 1 k-point): 65 s on 16 vCPUs (Intel Xeon).", "Our DFT code, r²SCAN single point with band energies (5 atoms, 135 k-points, bands at 4 k-points): 9 s on 4 vCPUs (Intel Xeon).", "Our DFT code, r²SCAN DFPT Γ-point phonons, permittivity and Born charges with their ground state (5 atoms, 243 k-points, further k-points of its own for the field's response): 67 s on 16 vCPUs (Intel Xeon).", "pydefect, finite-size charge corrections, 19 runs: 2 to 6 s each on 4 vCPUs, summing to 49 s.", "Its runs, timed or not, include those on the perfect crystal, and the semilocal search for the defect's structures."]}}